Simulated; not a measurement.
{"formula": "Sr3TiO5", "space_group": "I4/mcm", "property": "band gap under pressure", "method": {"name": "r²SCAN, from cells of slightly less and more volume with the shape and atoms relaxed, at 0 K", "program": "dft", "known_error": "In our tests of r²SCAN on nine mostly stiff crystals without moments, the gap's dE/d ln V was on average 1.0 eV from the measured one and its dE/dP 7 meV per GPa, though a soft crystal's error per GPa can be many times that."}, "notes": ["The remaining notes are on the crystal's structure and ground state.", "In a wide-gap oxide of Ti, V, Nb, Ta, Mo or W, the gap in r²SCAN is typically 0 to 15% below the measured edge of absorption, by our tests."], "values": {"gap_slope_with_pressure_meV_per_GPa": -25.2, "gap_slope_with_log_volume_eV": 2.09, "least_direct_gap_slope_with_log_volume_eV": 1.87, "hydrostatic_bulk_modulus_GPa": 82.9}, "structure": {"cell": {"a": 6.897, "c": 11.448}, "sites": [["Sr", "4a", 0, 0, 0.25], ["Sr", "8h", 0.1791, 0.6791, 0], ["Ti", "4b", 0, 0.5, 0.25], ["O", "4c", 0, 0, 0], ["O", "16l", 0.1453, 0.6453, 0.3474]], "relaxed_in": "r²SCAN", "starting_structure": "a calculated one from the Alexandria database"}, "ground_state": {"method": "r²SCAN", "program": "dft", "energy_above_hull_meV_per_atom": 64, "band_gap_eV": 3.47, "magnetic_order": "none"}, "notes_on_the_results": {"notes": ["With 2% less and more volume (steps of 0.02 in ln V), and the shape and atoms relaxed, the pressure changes by +1.73 and −1.58 GPa, which is a bulk modulus of 82.9 GPa. Each 1% of volume changes a by 0.40% and c by 0.20%.", "The r²SCAN gap changes by −40 meV when squeezed and by +43 meV when stretched, so dE/d ln V is 2.09 eV and dE/dP is −25.2 meV per GPa.", "The least direct gap changes by −36 meV when squeezed and by +39 meV when stretched, so its dE/d ln V is 1.87 eV and its dE/dP is −22.5 meV per GPa."]}, "run_times": {"this_property": ["r²SCAN relaxation in a fixed cell, 5 runs (18 atoms, 144 k-points): from 8 s (1 step) to 16 s (4 steps) on 16 vCPUs (AMD EPYC), summing to 61 s.", "r²SCAN single point with band energies, 3 runs (18 atoms, 32 k-points): from 16 s (bands at 33 k-points) to 20 s (bands at 32 k-points) on 4 vCPUs (AMD EPYC), summing to 56 s.", "Together these used 20 vCPU-minutes."]}}